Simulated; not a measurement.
{"formula": "YZr2", "space_group": "Cmcm", "property": "relaxed structure and formation energy", "method": {"name": "r²SCAN", "program": "dft", "known_error": "On alloys and other crystals with few anions or none in our tests, it missed measured formation enthalpies by 0.05 eV per atom and volumes by 1.5% on average. Its competing phases and elements may have used any of our builds. Put on one zero, their energies agreed within 0.13 meV per atom in nine of ten, but about one magnetic run in fifty ended in another state."}, "notes": ["A learned potential took the relaxation's first steps, and DFT finished it. No distortion of lower symmetry was looked for, except any that an order of spins or orbitals brings, so the crystal may be unstable against one.", "The hull is built from a list of measured and predicted phases of these elements, in the same method. Most of those were relaxed by a learned potential and then loosely by DFT, which in a few left the potential's cell as it was.", "In our tests the cohesive energies of 22 transition metals missed by 0.4 eV per atom on average, and a compound carries its elements' errors in proportion.", "The states at the Fermi level are averaged over about 0.1 eV.", "The formation energy is relative to hcp Y (ferromagnetic in r²SCAN, unlike the real metal; the moments lower that metal by about 40 meV per Y atom) and ω-Zr (lower in r²SCAN than its usual form).", "Our list of phases has no other structure of this formula, so none was compared."], "structure": {"cell": {"a": 10.427, "b": 5.747, "c": 5.247}, "sites": [["Y", "4c", 0, 0.1897, 0.25], ["Zr", "8g", 0.1824, 0.6573, 0.25]], "relaxed_in": "r²SCAN", "before_relaxation": {"source": "a calculated one from the Open Quantum Materials Database", "space_group": "Cmcm", "cell": {"a": 10.293, "b": 5.734, "c": 5.262}, "sites": [["Y", "4c", 0, 0.1843, 0.25], ["Zr", "8g", 0.1802, 0.6557, 0.25]]}}, "values": {"formation_energy_eV_per_atom": 0.072, "energy_above_hull_meV_per_atom": 72, "cohesive_energy_eV_per_atom": 5.09, "band_gap_eV": 0.0, "states_at_fermi_level_per_eV_per_atom": 0.94, "unenhanced_sommerfeld_coefficient_mJ_per_K2_per_mol_of_atoms": 2.21, "density_g_per_cm3": 5.73, "volume_Å3_per_atom": 26.2, "magnetic_order": "none", "dimensions_of_bonding": 3, "is_polar": false, "nearest_neighbours_Å": {"Zr–Zr": 3.16, "Y–Zr": 3.29}, "neighbours": {"Y": "10 Zr at 3.29 to 3.60 Å and 2 Y at 3.41 Å [anticuboctahedron]", "Zr": "7 Zr (6 at 3.16 to 3.20 and 1 at 3.80 Å) and 5 Y at 3.29 to 3.60 Å [anticuboctahedron]"}, "lowest_mixture_of_other_formulas": [{"formula": "Zr", "share_of_atoms": 0.667}, {"formula": "Y", "share_of_atoms": 0.333}], "energy_above_that_mixture_meV_per_atom": 72}, "notes_on_the_results": {"notes": ["The relaxed crystal is itself among the listed phases, one from OQMD.", "No lower state came from starting with parallel or opposed spins."]}, "run_times": {"relaxation_and_ground_state": ["The learned potential PET-MAD, first guess at the structure, which DFT may not use (6 atoms): 11 s on 4 vCPUs (AMD EPYC).", "r²SCAN single point, 16 runs: from 9 s (6 atoms, 192 k-points, light settings) to 40 s (12 atoms, 96 k-points, spin-polarised, light settings) on 4 vCPUs (Intel Xeon), summing to 6.0 min.", "r²SCAN relaxation (6 atoms, 256 k-points, 7 steps): 31 s on 4 vCPUs (Intel Xeon).", "r²SCAN single point with band energies (6 atoms, 300 k-points, bands at 252 k-points): 15 s on 16 vCPUs (Intel Xeon).", "Together these used 31 vCPU-minutes."]}}